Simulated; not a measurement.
{"property": "hyperfine couplings of a paramagnetic defect, as ESR and ENDOR would see them", "host": "bixbyite Y₂O₃", "formula": "Y2O3", "defect": "Mn on a site of Y", "symbol": "Mn_Y", "charge": 2, "spin_S": "2", "lies_on": "site 1 of Y's 2 kinds (6 O at a mean 2.28 Å in the crystal)", "method": "Every coupling is calculated by DFT, and not measured, in the plane-wave PAW program VASP 6.6.1 (a patched build), with the tensors as in Szász, Hornos, Marsman and Gali (Phys. Rev. B 88, 075202). Each is under its method's name: the screened hybrid HSE06; DD-PBE0, an unscreened hybrid with a share of 1/ε∞ = 0.267 of exact exchange (with ε∞ from r²SCAN in our DFT code); the meta-GGA r²SCAN; or the GGA PBEsol. With less exact exchange a trapped carrier tends to spread further. The cell has 160 sites, on r²SCAN's lattice from our DFT code, with the Γ point alone, a cutoff of 400 eV and the PAW files Mn_pv, O and Y_sv. The starting structure and the spin came from an earlier search over sites, shapes and spins, in r²SCAN and HSE06 in our DFT code. HSE06 relaxed it at that spin, aiming at forces under 0.05 eV/Å. Each method was then made self-consistent at that one structure and spin, from HSE06's orbitals. The contact term includes VASP's perturbative term for the core's polarisation at Mn and O, which VASP finds with a GGA's potential in every method. It leaves out the frozen core's polarisation at Y. No zero-field splitting is given, since this method can't give one for spins on heavier atoms or on separate anions. The calculation is scalar-relativistic, with no spin–orbit coupling, and so has no g shift and no orbital term. It has no vibrations either. Nuclear spins, moments and abundances are from EasySpin's table, after Stone (IAEA INDC(NDS)-0658 and 0650).", "lab_check": "For transition-metal guests' own nuclei, the method missed its check against 28 measured couplings: HSE06's median error in a coupling's size was 39%, with 8 within 30%. DD-PBE0's was 39%, r²SCAN's 51% and PBEsol's 48%. Even the 16 d³ and d⁵ ions of V to Fe, which have little orbital moment, were all too small in size in HSE06, by 30 to 57%. The 5 d⁷ and d⁸ ions of Co, Ni and Cu, whose orbital term is left out, were all too large, by 15 to 216%. For nuclei other than transition-metal guests' own, the method passed its check against 73 measured couplings of 45 centres: HSE06's median error in a coupling's size was 7%, with 65 within 30%. DD-PBE0's was 7%, r²SCAN's 10% and PBEsol's 19%. HSE06's median error in 16 measured quadrupole couplings' sizes was 8%, and 58 of 71 centres had the point group of their source's model. Signs weren't checked, and many of the measured values were read from abstracts or from others' tables. Another 8 measured centres have no finished calculation.", "known_error": "In tests in HSE06 on a few centres, the largest coupling of the atom with the most spin changed by up to 7% in a cell twice as large (5 centres, in SiC, AlN, Si₃N₄ and HfO₂), by up to 3% with a higher cutoff and finer grids (9 centres), and by under 1% when relaxed further (10). In the first two of those tests, weaker couplings changed by up to 11% and 6%. All of those were at the Γ point. For five more centres in smaller cells of InGaZnO₄, In₂O₃ and ZnO, three of them at a mean-value point, the higher cutoff and finer grids changed none by over 4%. In narrower gaps the spin reaches further, and the errors are larger: for Se⁺ in Si, in PBEsol, 512 sites on a mesh changed the nearest Si's coupling by about 20%, and a weaker one by over a factor of two. Each PAW file was tested on a few small radicals or free ions, against all-electron X2C in PySCF in the same functional, with the coupling's operator by our own code. Each isotope below has VASP's error in a for the worst test with s-like spin, and for the worst with pure p or d spin, whose a comes from polarisation alone, where there was such a test. Those errors are percentages of the all-electron HSE06 value, and a positive one lies on the side away from zero. With p or d spin, much of r²SCAN's and PBEsol's difference from HSE06 in a is this error in the core's treatment, so b and the atoms' spins compare the functionals more fairly. The field gradients weren't tested in that way. Quadrupole couplings of B, Zn, Ga, Ge and In may be somewhat off. Searching 47 defects again, with three times the random moves, found a state that was over 0.1 eV lower at 5 of their 154 stable charges (3%), all in oxides.", "definitions": "Couplings are for H = S·A·I, with the state's whole spin S, and include the sign of the isotope's magnetic moment. The isotropic part a is the contact term. The axial part b is half of the dipolar principal value of largest size, so an axial tensor has a + 2b along its axis and a − b across it. At g = 2, 28.0 MHz splits a line by 1 mT. Vzz is the electric field gradient's principal value of largest size, and η is |Vxx − Vyy|/|Vzz|. In the methods other than HSE06, b and Vzz are from the principal values whose axes lie nearest to HSE06's. An atom's spin is the net spin, in electrons, of all the space that is nearer to it than to any other atom, so a vacancy's is shared among its neighbours. The parts by angular momentum are those within its PAW sphere, which misses much of a diffuse orbital and can take in some of a neighbour's. Places are in Å from the defect's middle. They and the axes are in the Cartesian frame of the primitive cell below. A small v is a vacancy.", "notes": ["The search met a lower state, at this charge or another, in which the host had rearranged further or another defect had formed. That state wasn't taken as a start.", "Another state, with Sz = 1, was relaxed too, and in HSE06 lies 0.28 eV above this one. That one has opposed spins, and so is a mixture of spin states, whose own energies usually lie further apart.", "Spin lies in the d shell of Mn. Except in high-spin d⁵ and octahedral d³, the missing orbital term can change its couplings by up to a factor of three, or even their sign."], "structure_in_HSE06": {"in_words": "One Mn lies on a 6-fold site of Y, with 6 O at 1.89 to 2.00 Å.", "atoms_as_element_x_y_z_spin": ["Mn 0.00 0.00 0.00 3.04", "O -1.29 -1.18 -0.72 -0.01", "O 1.25 -0.74 -1.23 -0.01", "O 1.16 1.33 0.91 0.54", "O -0.82 1.36 -1.20 -0.03", "O -1.06 0.95 1.40 0.44", "O 0.84 -1.25 1.33 -0.03"]}, "spin_on_all_atoms_by_element": {"HSE06": {"Mn": 3.04, "O": 0.95, "Y": 0.01}, "DD-PBE0": {"Mn": 3.05, "O": 0.94, "Y": 0.01}, "r²SCAN": {"Mn": 2.89, "O": 1.1, "Y": 0.01}, "PBEsol": {"Mn": 2.77, "O": 1.2, "Y": 0.03}}, "isotopes": {"⁵⁵Mn": {"I": "5/2", "γ/2π_MHz/T": 10.529, "Q_barn": 0.33, "natural_abundance_percent": 100.0, "tests_on_radicals": {"with pure d spin": {"all_electron_a_in_HSE06_MHz": -291, "VASP's_error_percent": {"HSE06": -9, "r²SCAN": 13, "PBEsol": 0}}}}, "¹⁷O": {"I": "5/2", "γ/2π_MHz/T": -5.774, "Q_barn": -0.0256, "natural_abundance_percent": 0.038, "tests_on_radicals": {"with s-like spin": {"all_electron_a_in_HSE06_MHz": -275, "VASP's_error_percent": {"HSE06": 3, "r²SCAN": 15, "PBEsol": 6}}, "with pure p spin": {"all_electron_a_in_HSE06_MHz": -58.8, "VASP's_error_percent": {"HSE06": 5, "r²SCAN": 69, "PBEsol": 19}}, "VASP's_error_in_b_in_HSE06_percent": 2}}, "⁸⁹Y": {"I": "1/2", "γ/2π_MHz/T": -2.095, "natural_abundance_percent": 100.0, "tests_on_radicals": {"with pure d spin": "none", "with s-like spin": {"all_electron_a_in_HSE06_MHz": -782, "VASP's_error_percent": {"HSE06": 3, "r²SCAN": 4, "PBEsol": 3}}, "VASP's_error_in_b_in_HSE06_percent": 8}}}, "about_the_shells": "No symmetry was imposed on the runs. The approximate point group has those of the crystal's operations that keep the nearby atoms within 0.07 Å (0.2 Å in a flexible network, if its bonds match), and the main spins and their couplings within 15%, in HSE06 or on a mesh if one was run. Spins and tensors are averaged over it, since the supercell and its k-point often have less symmetry than the defect. Where they split like nuclei by more than that, the group found is too low. A shell is the nuclei of one element that lie about as far from the defect's middle and whose principal values match within about 5% of the largest, by symmetry or by chance. Its values are their mean, and its place, neighbours and axis are those of one of them. Only the defect's own atoms, those with the most spin and the most strongly coupled are given, and none that lies nearly as close to the defect's image in the next cell. The values are for one frozen structure, whose spin can be gathered on fewer atoms than ESR finds. A real centre that hops or tunnels between like distortions shows their average, and one on another of the host's sites may differ.", "approximate_point_group": "C1", "shells": [{"nucleus": "⁵⁵Mn", "count": 1, "role": "the defect's own and the one with the most spin in HSE06", "place_Å": "0.00 0.00 0.00", "neighbours": "6 O at 1.89 to 2.00 Å", "spin_on_each_atom": {"HSE06": 3.039, "DD-PBE0": 3.048, "r²SCAN": 2.89, "PBEsol": 2.772}, "spin_in_its_sphere_in_HSE06": {"s": 0.017, "p": 0.024, "d": 2.991}, "isotropic_a_MHz": {"HSE06": -98.8, "DD-PBE0": -100, "r²SCAN": -86.6, "PBEsol": -92.2}, "core's_part_of_a_in_HSE06_MHz": -197, "axial_b_MHz": {"HSE06": 5.98, "DD-PBE0": 6.0, "r²SCAN": 5.13, "PBEsol": 5.92}, "principal_values_in_HSE06_MHz": [-108, -102, -86.8], "axis_of_b_in_HSE06": "-0.45 -0.62 0.65", "quadrupole_coupling_eQVzz/h_MHz": {"HSE06": -15.5, "DD-PBE0": -15.5, "r²SCAN": -17.1, "PBEsol": -14.4}, "η_in_HSE06": 0.91}, {"nucleus": "¹⁷O", "count": 1, "place_Å": "1.16 1.33 0.91", "from_the_nearest_atom_with_the_most_spin_Å": 1.98, "neighbours": "1 Mn at 1.98 Å and 3 Y at 2.45 to 2.52 Å", "spin_on_each_atom": {"HSE06": 0.537, "DD-PBE0": 0.543, "r²SCAN": 0.507, "PBEsol": 0.458}, "spin_in_its_sphere_in_HSE06": {"s": 0.01, "p": 0.437}, "isotropic_a_MHz": {"HSE06": -12.1, "DD-PBE0": -12.2, "r²SCAN": -18.8, "PBEsol": -6.7}, "core's_part_of_a_in_HSE06_MHz": 17.7, "axial_b_MHz": {"HSE06": -21.4, "DD-PBE0": -21.7, "r²SCAN": -19.9, "PBEsol": -17.1}, "principal_values_in_HSE06_MHz": [-55.0, 11.2, 7.43], "axis_of_b_in_HSE06": "0.91 -0.03 -0.41", "quadrupole_coupling_eQVzz/h_MHz": {"HSE06": -8.65, "DD-PBE0": -8.79, "r²SCAN": -7.7, "PBEsol": -6.42}, "η_in_HSE06": 0.63}, {"nucleus": "¹⁷O", "count": 1, "place_Å": "-1.06 0.95 1.40", "from_the_nearest_atom_with_the_most_spin_Å": 1.99, "neighbours": "1 Mn at 1.99 Å and 3 Y at 2.40 to 2.55 Å", "spin_on_each_atom": {"HSE06": 0.44, "DD-PBE0": 0.44, "r²SCAN": 0.431, "PBEsol": 0.404}, "spin_in_its_sphere_in_HSE06": {"s": 0.009, "p": 0.361}, "isotropic_a_MHz": {"HSE06": -12.6, "DD-PBE0": -12.8, "r²SCAN": -17.9, "PBEsol": -7.41}, "core's_part_of_a_in_HSE06_MHz": 14.6, "axial_b_MHz": {"HSE06": -18.0, "DD-PBE0": -18.0, "r²SCAN": -17.0, "PBEsol": -14.9}, "principal_values_in_HSE06_MHz": [-48.5, 7.64, 3.08], "axis_of_b_in_HSE06": "0.96 0.29 -0.03", "quadrupole_coupling_eQVzz/h_MHz": {"HSE06": -7.46, "DD-PBE0": -7.49, "r²SCAN": -6.85, "PBEsol": -6.1}, "η_in_HSE06": 0.86}, {"nucleus": "¹⁷O", "count": 2, "place_Å": "-1.29 -1.18 -0.72", "from_the_nearest_atom_with_the_most_spin_Å": 1.89, "neighbours": "1 Mn at 1.89 Å and 3 Y at 2.34 to 2.41 Å", "spin_on_each_atom": {"HSE06": -0.006, "DD-PBE0": -0.009, "r²SCAN": 0.032, "PBEsol": 0.06}, "spin_in_its_sphere_in_HSE06": {"s": -0.001, "p": -0.014}, "isotropic_a_MHz": {"HSE06": 0.32, "DD-PBE0": 0.38, "r²SCAN": -1.4, "PBEsol": -0.05}, "core's_part_of_a_in_HSE06_MHz": -0.4, "axial_b_MHz": {"HSE06": 4.04, "DD-PBE0": 4.1, "r²SCAN": 3.21, "PBEsol": 2.96}, "principal_values_in_HSE06_MHz": [8.41, -4.0, -3.44], "axis_of_b_in_HSE06": "0.75 0.59 0.31", "quadrupole_coupling_eQVzz/h_MHz": {"HSE06": -5.31, "DD-PBE0": -5.36, "r²SCAN": -4.87, "PBEsol": -4.29}, "η_in_HSE06": 0.17}, {"nucleus": "¹⁷O", "count": 2, "place_Å": "-0.82 1.36 -1.20", "from_the_nearest_atom_with_the_most_spin_Å": 1.99, "neighbours": "1 Mn at 1.99 Å and 3 Y at 2.34 to 2.39 Å", "spin_on_each_atom": {"HSE06": -0.031, "DD-PBE0": -0.033, "r²SCAN": -0.005, "PBEsol": 0.013}, "spin_in_its_sphere_in_HSE06": {"s": -0.001, "p": -0.033}, "isotropic_a_MHz": {"HSE06": 0.48, "DD-PBE0": 0.55, "r²SCAN": -0.45, "PBEsol": 0.17}, "core's_part_of_a_in_HSE06_MHz": -1.23, "axial_b_MHz": {"HSE06": 3.09, "DD-PBE0": 3.12, "r²SCAN": 2.42, "PBEsol": 2.27}, "principal_values_in_HSE06_MHz": [6.67, -2.77, -2.44], "axis_of_b_in_HSE06": "-0.41 0.75 -0.52", "quadrupole_coupling_eQVzz/h_MHz": {"HSE06": -5.09, "DD-PBE0": -5.12, "r²SCAN": -4.81, "PBEsol": -4.4}, "η_in_HSE06": 0.19}, {"nucleus": "⁸⁹Y", "count": 1, "place_Å": "-0.01 2.85 2.44", "from_the_nearest_atom_with_the_most_spin_Å": 3.75, "neighbours": "6 O at 2.18 to 2.45 Å", "spin_on_each_atom": {"HSE06": -0.006, "DD-PBE0": -0.006, "r²SCAN": -0.004, "PBEsol": -0.001}, "spin_in_its_sphere_in_HSE06": {"s": -0.002, "p": -0.003, "d": -0.006, "f": 0.002}, "isotropic_a_MHz": {"HSE06": 2.74, "DD-PBE0": 2.83, "r²SCAN": 2.02, "PBEsol": 1.41}, "axial_b_MHz": {"HSE06": -0.18, "DD-PBE0": -0.18, "r²SCAN": -0.19, "PBEsol": -0.2}, "principal_values_in_HSE06_MHz": [2.95, 2.89, 2.38], "axis_of_b_in_HSE06": "0.91 0.10 -0.41"}, {"nucleus": "⁸⁹Y", "count": 1, "place_Å": "0.03 -2.54 -2.17", "from_the_nearest_atom_with_the_most_spin_Å": 3.34, "neighbours": "6 O at 2.22 to 2.38 Å", "spin_on_each_atom": {"HSE06": 0.004, "DD-PBE0": 0.004, "r²SCAN": 0.005, "PBEsol": 0.007}, "spin_in_its_sphere_in_HSE06": {"s": 0.002, "p": 0.004, "d": 0.002, "f": 0.001}, "isotropic_a_MHz": {"HSE06": -2.2, "DD-PBE0": -2.17, "r²SCAN": -2.57, "PBEsol": -3.1}, "axial_b_MHz": {"HSE06": -0.24, "DD-PBE0": -0.24, "r²SCAN": -0.26, "PBEsol": -0.32}, "principal_values_in_HSE06_MHz": [-2.68, -2.01, -1.91], "axis_of_b_in_HSE06": "0.01 0.84 0.55"}, {"nucleus": "¹⁷O", "count": 1, "place_Å": "3.78 1.50 -0.89", "from_the_nearest_atom_with_the_most_spin_Å": 4.16, "neighbours": "4 Y at 2.21 to 2.38 Å", "spin_on_each_atom": {"HSE06": 0.016, "DD-PBE0": 0.015, "r²SCAN": 0.028, "PBEsol": 0.04}, "spin_in_its_sphere_in_HSE06": {"p": 0.015}, "isotropic_a_MHz": {"HSE06": -0.71, "DD-PBE0": -0.7, "r²SCAN": -1.22, "PBEsol": -0.7}, "core's_part_of_a_in_HSE06_MHz": 0.62, "axial_b_MHz": {"HSE06": -0.83, "DD-PBE0": -0.79, "r²SCAN": -1.3, "PBEsol": -1.64}, "principal_values_in_HSE06_MHz": [-2.38, 0.16, 0.09], "axis_of_b_in_HSE06": "0.76 0.33 -0.56", "quadrupole_coupling_eQVzz/h_MHz": {"HSE06": 0.89, "DD-PBE0": 0.9, "r²SCAN": 1.08, "PBEsol": 1.06}, "η_in_HSE06": 0.57}], "agreement_between_methods": {"about": "Each is against HSE06. The overlap is 1 − Σ|s − s′|/Σ(|s| + |s′|) over all atoms, and is 1 where their spins are the same. The counts and the mean are over the shells above that have a principal value of 5 MHz or more in HSE06, and the mean is of the changes' sizes, in the principal value whose axis lies nearest to that of HSE06's largest. DD-PBE0 has nearly HSE06's share of exact exchange in this host, so their agreement is little test.", "DD-PBE0": {"overlap_of_the_atoms'_spins": 1.0, "shells_with_the_same_sign_of_a": "5 of 5", "same_strongest_shell": true, "mean_change_in_the_largest_principal_value_percent": 1}, "r²SCAN": {"overlap_of_the_atoms'_spins": 0.95, "shells_with_the_same_sign_of_a": "3 of 5", "same_strongest_shell": true, "mean_change_in_the_largest_principal_value_percent": 20}, "PBEsol": {"overlap_of_the_atoms'_spins": 0.91, "shells_with_the_same_sign_of_a": "4 of 5", "same_strongest_shell": true, "mean_change_in_the_largest_principal_value_percent": 23}}, "host_crystal": {"space_group": "Ia-3", "primitive_cell_Å": ["5.3045 5.3045 5.3045", "5.3045 -5.3045 -5.3045", "-5.3045 5.3045 -5.3045"], "supercell_matrix": [[-1, 1, 0], [0, -1, 1], [1, 2, 1]], "nearest_image_Å": 15}, "run_times": ["a rough start in PBEsol or PBEsol+U, an HSE06 relaxation, and the couplings in HSE06 and then in the three other methods, in VASP (160 atoms): 11,603 s on 32 vCPUs (AMD EPYC).", "a rough start in PBEsol or PBEsol+U and an HSE06 relaxation of the other state, in VASP (160 atoms): 6,819 s on 32 vCPUs (AMD EPYC)."]}